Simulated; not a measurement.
{"formula": "RbK3Au2Sb2", "space_group": "Pm", "property": "spin–orbit splittings at the band edges", "method": {"name": "r²SCAN with spin–orbit coupling", "program": "dft", "known_error": "In our tests on 11 semiconductors with no atom heavier than tellurium, r²SCAN's split-off energies were typically 5% under the measured ones (in Carrier and Wei, arXiv:cond-mat/0403409), while its gaps are usually too narrow, and its spin splittings have had only one test against measurement (Sakano et al., arXiv:1205.3005)."}, "notes": ["The bands, and so the gap, were made self-consistent with spin–orbit coupling, with no atom moved.", "Coordinates of k are in the reciprocal axes of the conventional cell.", "The remaining notes are on the crystal's structure and ground state.", "Without spin–orbit coupling, a narrow gap in r²SCAN+rVV10 of a compound of Sb, Te, Hg or Tl can be too wide as well as too narrow."], "values": {"r²SCAN_gap_without_the_coupling_eV": 1.22, "r²SCAN_gap_with_the_coupling_eV": 1.13, "valence_top_at": "zone-boundary point k = (0.5, 0, −0.5)", "conduction_bottom_at": "Γ", "valence_spin_splitting_meV": 0, "valence_spin_splitting_coefficient_α_eV_Å": "under 0.05", "conduction_spin_splitting_meV": 0, "conduction_spin_splitting_coefficient_α_eV_Å": 0.22}, "structure": {"cell": {"a": 6.401, "b": 6.527, "c": 6.751, "beta": 106.55}, "sites": [["Rb", "1a", 0, 0, 0], ["K", "1a", 0.3478, 0, 0.6716], ["K", "1b", 0.0345, 0.5, 0.3141], ["K", "1b", 0.685, 0.5, 0.6434], ["Au", "2c", 0.5224, 0.2534, 0.1567], ["Sb", "1a", 0.7718, 0, 0.4321], ["Sb", "1b", 0.2596, 0.5, 0.8826]], "relaxed_in": "r²SCAN+rVV10", "starting_structure": "a calculated one from the Open Quantum Materials Database"}, "ground_state": {"method": "r²SCAN+rVV10", "program": "dft", "energy_above_hull_meV_per_atom": 3, "magnetic_order": "none"}, "notes_on_the_results": {"notes": ["Without the coupling, neither edge is a threefold level that lies clear of the other bands, so no split-off energy is given.", "Spins at the valence edge: the band's two branches lie within 1 meV of each other. Near the zone-boundary point k = (0.5, 0, −0.5) they have no splitting that is linear in k, or one with a coefficient under 0.05 eV Å. The fit gives about 0.030, which is too small to be resolved here.", "Spins at the conduction edge: the band's two branches lie within 1 meV of each other. Near Γ they part by 2αk, with a linear coefficient α of 0.22 eV Å along [0 1 0], 0.11 roughly along [1 0 1], and next to nothing at right angles to both. The spins mix Rashba's pattern with Dresselhaus's. Their component along any one axis makes up at most 79% of their squared length, with each direction of k weighted by its splitting squared. Rashba's pattern makes up 44% of the spins' squared length, with the same weights."]}, "run_times": {"this_property": ["r²SCAN single point, 2 runs (8 atoms): 26 s (36 k-points) and 40 s (150 k-points) on 4 vCPUs (Intel Xeon).", "r²SCAN single point with band energies, 2 runs (8 atoms, 36 k-points): 18 s (bands at 10 k-points) and 47 s (bands at 86 k-points) on 4 vCPUs (Intel Xeon).", "r²SCAN+SOC single point with band energies (8 atoms, 36 k-points, with a search for the band edges over many further k-points): 72 s on 16 vCPUs (Intel Xeon).", "Together these used 28 vCPU-minutes."]}}